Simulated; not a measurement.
{"defect": "a vacancy of O", "place": "4.5 Å into the amorphous La₂O₃ from interface 2, amorphous La₂O₃ over amorphous HfO₂", "stack": "amorphous La₂O₃ on amorphous HfO₂", "series": ["the O vacancy in a stack of amorphous La₂O₃ on amorphous HfO₂, by its depth at interface 2, amorphous La₂O₃ over amorphous HfO₂"], "model": "The clean cell has 210 atoms and is 11.0 × 11.0 Å in the plane. It repeats 13 Å of amorphous La₂O₃ and 12 Å of amorphous HfO₂, with no vacuum. The periodic stack has 13 Å of amorphous La₂O₃ and 12 Å of amorphous HfO₂, with two abrupt interfaces and no hydrogen. Both glasses were melted and quenched together, with walls to keep their cations from mixing, on the learned potential NEP89, and then annealed on the learned potential PET-MAD, while a restraint kept the layers from polarising along the normal. This one was chosen from 8 that r²SCAN relaxed, by their energies, gaps, built-in fields and odd coordinations. r²SCAN aged it by keeping whichever of 280 local disturbances lowered it, and relaxed its atoms and its period at a fixed area. It is one model of many possible local structures.", "method": "Plane-wave PAW DFT in our DFT code, with waves that fade out about a cutoff of 510 eV and end at 561, the one k-point (¼, ¼, ¼) and 0.01 eV of Gaussian smearing. The meta-GGA r²SCAN and the screened hybrid HSE06 each relaxed all the atoms, at a fixed lattice. The learned potential PET-MAD, which knows no charge, relaxed 40 starts near this site and proposed 14 forms. Rough neutral single points, and then the relaxed states' orbitals, suggested which charges could be stable with the Fermi level between about -0.2 and 5.0 eV on HSE06's scale below. No charge past ±4 was tried, nor past ±2 in a cell that differs from the clean one only by an O atom or an added H. r²SCAN relaxed the likeliest forms, and some that were built by rule, with the charge +2, +1, 0 or −1. In each charge that it held, it also relaxed any new form among the lowest two that another learned potential found from those forms and 32 or more distortions. That search had two rounds, whose starts and forms are counted together, repeats included. The second had more and other distortions, and handed up to twice as many forms to r²SCAN. HSE06 relaxed the lowest of them and further starts, with the charge +2, +1, 0 or −1. Each charge's lowest state was then solved again, in every functional, with a free spin and a search for lower electronic states. A charge counts only if it stays at the defect. Its periodic images are removed by this study's own solution of Komsa and Pasquarello's model, with a Gaussian charge and a fitted dipole between layers of calculated permittivity, lined up at the far atoms. As a check, HSE06 relaxed each state again in a cell of twice the area, without that search. A layer's band edges are calculated apart, in the same functional on a k-mesh, and lined up by the potential at its inner atoms. They are the bulk material's, and lack a thin layer's confinement, though a monolayer's are those of the lone sheet. A crystal's have r²SCAN's shift from spin–orbit coupling, which nothing else has, and a glass's lie in the tails of its bands. No energy has vibrations or temperature.", "known_errors": "Against 10 measured levels of dangling bonds at Si and SiC under SiO₂, HSE06 was 0.58 eV off on average (28% of the gap). That failed our check, as it did no better between like cases than predicting no change. On Si its +1/0 levels were on average 0.31 eV too low (28%), and its 0/−1 levels 0.13 eV too high (12%). On SiC those of a C adatom over a second-layer C, which may not be the measured centre, were 2.01 eV too high (62%). Against 46 measured levels of main-group defects in bulk crystals, placed in the middle of such stacks' channels, HSE06 gave a value for 43, and was 0.13 eV off on average (7% of the gap). That missed our marks, but beat predicting no change between like cases. Against 24 measured levels of transition metals placed likewise, HSE06 was 0.18 eV off on average (13% of the gap). That passed our check. Against 9 measured levels in insulators, which are less surely assigned, HSE06 gave a value for 7, and was 0.54 eV off on average (8% of the insulator's calculated gap), mostly too low. That missed our marks, but beat predicting no change between like cases. Against 36 measured valence offsets at insulators, HSE06 was 0.73 eV off on average (36% of their size), mostly too low. That missed our marks, but beat predicting no change between like cases. HSE06's isotropic hyperfine couplings were a median of 22% from 9 measured ones. That missed our marks, but beat predicting no change between like cases. A 4×4 k-mesh moved r²SCAN's formation energies of seven defects by up to 0.03 eV (about 1%) in a stack on Si that is 12 Å wide, and a Si vacancy's by 0.18 eV (about 5%) in one of 11 Å. The search for forms had one round unless the method says two, and it can miss a lower one, above all in a glass. After one round, a harder search put some charge over 0.1 eV lower in r²SCAN in 18 of 70 random defects, by 0.55 eV on average (19% of those formation energies) and up to 1.3. After two, a third round did so in 8 of 50 others, by 0.47 eV on average (23% of those formation energies) and up to 1.0. A state with fewer than two unpaired electrons had our DFT code's light search for lower electronic states, and its standard one lowered none of 180 such states. In 139 defects, VASP's r²SCAN levels on the same structures differed by 0.02 eV on average (0.8% of the first layer's HSE06 gap).", "notes": ["In r²SCAN the search found a lower electronic state for charge 0, whose energy is given without a relaxation of its own.", "In charge +2 and +1 the atoms ended in different forms in HSE06 and r²SCAN, so part of their difference is one of structure.", "A cell of twice the area moves HSE06's energy of charge +2 by -0.20 eV, so the values aren't converged to better than that.", "In a cell of twice the area, charge +2 relaxed to other bonds, which is part of its change there.", "No vacancy was annealed. An ionic glass can close up around an ionised one, so charge +2 may reach lower forms, which would raise its levels. In two bulk cells of amorphous IGZO, anneals gained 0.5 to 0.9 eV, though much of that may have been the glass's own ageing.", "A level within about 1 eV of an edge of amorphous La₂O₃ may be that of a carrier which the glass traps by itself, beside the defect."], "conventions": "Edges, levels and orbitals count from each functional's own valence edge of amorphous La₂O₃, where that layer comes nearest to the defect. A formation energy has the Fermi level there, and exchanges atoms with O₂ molecules. Atoms keep their numbers in the clean stack. The near atoms' places count from the defect's centre, with z across the layers. Each is at its periodic image nearest that, so a bond may cross the cell's edge. An IAO charge is an atom's charge in our DFT code's intrinsic atomic orbitals. A distortion includes any shift of whole layers against each other, which so small a cell can exaggerate.", "the_site_in_the_clean_stack_in_HSE06": {"atoms": [{"atom": "O159", "bonds_angstrom": ["La 2.333", "La 2.383", "La 2.418", "La 2.485"], "bond_angles_degrees": [98.7, 100.8, 103.0, 104.4, 123.0, 129.4], "iao_charge": -0.69}], "distances_between_its_neighbours_angstrom": [3.69, 3.72, 3.73, 3.78, 4.23, 4.34]}, "band_edges_eV": {"HSE06": {"amorphous La₂O₃": {"valence": 0.0, "conduction": 4.72}, "amorphous HfO₂": {"valence": -0.72, "conduction": 4.84}}, "HISS": {"amorphous La₂O₃": {"valence": 0.0, "conduction": 5.35}, "amorphous HfO₂": {"valence": -0.87, "conduction": 5.49}}, "TASK": {"amorphous La₂O₃": {"valence": 0.0, "conduction": 4.85}, "amorphous HfO₂": {"valence": -0.72, "conduction": 4.6}}, "r²SCAN": {"amorphous La₂O₃": {"valence": 0.0, "conduction": 3.73}, "amorphous HfO₂": {"valence": -0.61, "conduction": 3.83}}}, "lowest held charges as the Fermi level rises through the gap of amorphous La₂O₃": {"HSE06": ["+2", "+1", "0"], "HISS": ["+2", "+1", "0"], "TASK": ["+2", "+1", "0"], "r²SCAN": ["+2", "+1", "0"]}, "charge_transition_levels": [{"charges": "+2/+1", "eV": {"HSE06": 3.18, "HISS": 3.64, "TASK": 2.73, "r²SCAN": 2.49}, "against amorphous La₂O₃": {"in the gap": ["HSE06", "HISS", "TASK", "r²SCAN"]}, "in_HSE06": {"both_charges_can_be_the_lowest": true, "mass_weighted_distortion_angstrom_root_u": 5.8, "note": "The two charges differ in their bonds, so the distortion and any relaxation energy include that rebonding, which may have a barrier.", "from the edges of amorphous La₂O₃, eV": {"over_valence": 3.18, "under_conduction": 1.54}, "from the edges of amorphous HfO₂, eV": {"over_valence": 3.9, "under_conduction": 1.66}, "at the fixed atoms of charge +2": {"vertical_level_eV": 4.17, "relaxation_energy_eV": 0.99}, "at the fixed atoms of charge +1": {"vertical_level_eV": 2.27, "relaxation_energy_eV": 0.91}, "eV in a cell of twice the area": 3.4}}, {"charges": "+1/0", "eV": {"HSE06": 4.04, "HISS": 4.53, "TASK": 4.06, "r²SCAN": 3.4}, "against amorphous La₂O₃": {"in the gap": ["HSE06", "HISS", "TASK", "r²SCAN"]}, "in_HSE06": {"both_charges_can_be_the_lowest": true, "mass_weighted_distortion_angstrom_root_u": 13.0, "note": "The two charges differ in their bonds, so the distortion and any relaxation energy include that rebonding, which may have a barrier.", "from the edges of amorphous La₂O₃, eV": {"over_valence": 4.04, "under_conduction": 0.69}, "from the edges of amorphous HfO₂, eV": {"over_valence": 4.75, "under_conduction": 0.8}, "at the fixed atoms of charge +1": {"vertical_level_eV": 4.75, "relaxation_energy_eV": 0.72}, "at the fixed atoms of charge 0": {"vertical_level_eV": 3.31, "relaxation_energy_eV": 0.73}, "eV in a cell of twice the area": 4.05}}], "U = E(q+1) + E(q−1) − 2E(q), in eV, by q": {"+1": {"HSE06": 0.86, "HISS": 0.88, "TASK": 1.33, "r²SCAN": 0.91}}, "charge_states": [{"charge": "+2", "formation_energy_eV": {"HSE06": -0.68, "HISS": -1.39}, "in_HSE06": {"net_spin_moment_mu_B": 0, "atoms": [{"atom": "La31", "bonds_angstrom": {"O59": 2.25, "O50": 2.473, "O197": 2.474, "O73": 2.483, "O78": 2.525, "O41": 2.551}, "iao_charge": 1.09, "iao_charge_in_the_clean_stack": 1.12}, {"atom": "La33", "bonds_angstrom": {"O155": 2.173, "O70": 2.304, "O138": 2.362, "O52": 2.484, "O78": 2.582}, "iao_charge": 1.04, "iao_charge_in_the_clean_stack": 1.05}, {"atom": "La20", "bonds_angstrom": {"O43": 2.294, "O74": 2.321, "O59": 2.335, "O69": 2.384, "O86": 2.714}, "iao_charge": 1.11, "iao_charge_in_the_clean_stack": 1.14}, {"atom": "La34", "bonds_angstrom": {"O79": 2.249, "O207": 2.348, "O52": 2.351, "O74": 2.364, "O76": 2.412}, "iao_charge": 1.03, "iao_charge_in_the_clean_stack": 1.06}, {"atom": "La3", "bonds_angstrom": {"O37": 2.258, "O49": 2.355, "O67": 2.439, "O156": 2.453, "O56": 2.514}, "iao_charge": 1.1, "iao_charge_in_the_clean_stack": 1.1}, {"atom": "O166", "bonds_angstrom": {"La4": 2.328, "La32": 2.398, "La28": 2.475, "La30": 2.614}, "bond_angles_degrees": [83.7, 98.1, 100.9, 106.9, 108.2, 143.8], "iao_charge": -0.69, "iao_charge_in_the_clean_stack": -0.71}, {"atom": "La8", "bonds_angstrom": {"O68": 2.272, "O86": 2.32, "O77": 2.425, "O138": 2.445, "O70": 2.559}, "iao_charge": 1.09, "iao_charge_in_the_clean_stack": 1.1}, {"atom": "O73", "bonds_angstrom": {"La25": 2.367, "La1": 2.393, "La31": 2.483, "La11": 2.508}, "bond_angles_degrees": [95.8, 98.4, 106.6, 114.1, 117.2, 122.3], "iao_charge": -0.71, "iao_charge_in_the_clean_stack": -0.7}], "distances_across_the_defect_angstrom": {"La33–La34": 3.94, "La31–La33": 4.05, "La20–La34": 4.12, "La31–La20": 4.24, "La33–La20": 4.62, "La31–La34": 4.83}, "new_bonds_angstrom": {"La23–O52": 2.56, "La26–O64": 2.78, "La27–O41": 2.57, "La31–O73": 2.48}, "broken_bonds_angstrom": {"La3–O166": 3.15, "La8–O73": 3.68, "La9–O52": 3.48, "La13–O41": 3.99, "La28–O64": 3.71}, "largest_move_of_a_host_atom_angstrom": {"within 5 Å": 1.12, "beyond": 0.59}, "localised_orbitals": [{"eV": 4.02, "spin": "both", "filling": 0.0, "share_on_the_near_atoms": 0.85, "largest_shares": {"La33": 0.21, "La34": 0.1, "O59": 0.1, "La20": 0.1}}], "included_correction_for_periodic_images_eV": 0.21, "near_atoms_angstrom": {"O59": [-1.46, 1.57, 1.19], "La33": [-0.23, -1.91, -1.57], "La31": [-1.56, 1.87, -1.04], "La20": [-0.43, 0.04, 2.62], "O74": [1.72, -0.63, 2.03], "La34": [2.79, 0.06, 0.04], "O78": [-0.6, 0.33, -2.79], "O52": [2.12, -2.04, -0.75], "O70": [-2.44, -2.31, -1.05], "O41": [0.62, 3.02, -1.7], "O86": [-0.46, -2.67, 2.55], "O138": [-0.13, -3.75, -0.09], "La23": [1.63, -3.15, 1.5], "O69": [0.83, 1.96, 3.27], "O207": [3.24, 1.04, -2.04], "O76": [3.22, 2.38, 0.54], "O197": [-3.88, 1.0, -0.96], "O68": [-3.52, -1.69, 1.64], "La8": [-2.18, -3.47, 1.21], "O155": [-0.26, -2.74, -3.57], "O73": [-2.04, 4.22, -0.4], "La11": [-2.21, 3.79, 2.07], "O50": [-2.5, 2.88, -3.09], "O43": [-0.57, -0.17, 4.9], "La4": [2.97, 0.93, 3.85], "O79": [4.88, -0.3, 0.78], "La25": [-0.14, 5.24, -1.37], "O37": [3.47, 3.23, 3.47], "La28": [-0.24, 2.44, 5.45], "O166": [1.91, 1.3, 5.89], "O77": [-2.77, -4.88, 3.1], "La30": [1.09, -1.14, 6.34], "La1": [-4.19, 5.01, -1.1], "O49": [0.84, 4.56, 5.43], "La3": [3.16, 4.17, 5.5], "O56": [4.93, -5.34, 4.53], "La32": [2.24, 1.34, 8.27], "O67": [2.98, -4.95, 7.04], "O156": [3.45, 3.35, 7.8]}}, "change of HSE06's formation energy in a cell of twice the area, eV": -0.2}, {"charge": "+1", "formation_energy_eV": {"HSE06": 2.5, "HISS": 2.26, "r²SCAN": 3.47}, "in_HSE06": {"net_spin_moment_mu_B": 1, "atoms": [{"atom": "La31", "bonds_angstrom": {"O59": 2.273, "O197": 2.483, "O73": 2.544, "O41": 2.546, "O50": 2.563, "O78": 2.594}, "iao_charge": 1.02, "iao_charge_in_the_clean_stack": 1.12}, {"atom": "La33", "bonds_angstrom": {"O155": 2.223, "O138": 2.34, "O70": 2.34, "O52": 2.536, "O78": 2.664, "La20": 4.48}, "iao_charge": 0.95, "iao_charge_in_the_clean_stack": 1.05}, {"atom": "La20", "bonds_angstrom": {"O43": 2.337, "O74": 2.364, "O69": 2.365, "O59": 2.37, "O86": 2.764}, "iao_charge": 1.03, "iao_charge_in_the_clean_stack": 1.14}, {"atom": "La34", "bonds_angstrom": {"O79": 2.319, "O52": 2.354, "O207": 2.359, "O74": 2.378, "O76": 2.425}, "iao_charge": 0.97, "iao_charge_in_the_clean_stack": 1.06}, {"atom": "La8", "bonds_angstrom": {"O68": 2.276, "O86": 2.319, "O77": 2.396, "O138": 2.426, "O70": 2.615}, "iao_charge": 1.07, "iao_charge_in_the_clean_stack": 1.1}, {"atom": "O73", "bonds_angstrom": {"La25": 2.357, "La1": 2.382, "La11": 2.501, "La31": 2.544}, "bond_angles_degrees": [94.6, 98.2, 105.9, 115.7, 117.6, 122.6], "iao_charge": -0.72, "iao_charge_in_the_clean_stack": -0.7}, {"atom": "La9", "bonds_angstrom": {"O207": 2.271, "O53": 2.392, "O168": 2.414, "O48": 2.445, "O209": 2.477, "O188": 2.499}, "iao_charge": 1.08, "iao_charge_in_the_clean_stack": 1.11}, {"atom": "O52", "bonds_angstrom": {"La34": 2.354, "La36": 2.431, "La23": 2.521, "La33": 2.536}, "bond_angles_degrees": [91.7, 97.2, 98.6, 104.8, 123.9, 128.4], "iao_charge": -0.73, "iao_charge_in_the_clean_stack": -0.74}], "distances_across_the_defect_angstrom": {"La33–La34": 3.88, "La20–La34": 3.93, "La31–La33": 3.97, "La31–La20": 4.02, "La33–La20": 4.48, "La31–La34": 4.66}, "new_bonds_angstrom": {"La23–O52": 2.52, "La27–O41": 2.59, "La27–O50": 2.83, "La31–O73": 2.54}, "broken_bonds_angstrom": {"La8–O73": 3.67, "La9–O52": 3.52, "La13–O41": 3.92}, "largest_move_of_a_host_atom_angstrom": {"within 5 Å": 1.1, "beyond": 0.2}, "hirshfeld_spins": {"La33": 0.23, "La20": 0.2, "La31": 0.19, "La34": 0.16}, "hyperfine_couplings_MHz": [{"atom": "La33", "isotope": "La-139", "isotropic": 340.0, "principal_values": [301.2, 303.6, 415.2]}, {"atom": "La31", "isotope": "La-139", "isotropic": 245.3, "principal_values": [223.3, 228.2, 284.3]}, {"atom": "La20", "isotope": "La-139", "isotropic": 206.1, "principal_values": [177.2, 181.7, 259.2]}, {"atom": "La34", "isotope": "La-139", "isotropic": 192.1, "principal_values": [169.5, 170.7, 236.2]}], "localised_orbitals": [{"eV": 2.71, "spin": "up", "filling": 1.0, "share_on_the_near_atoms": 0.9, "largest_shares": {"La33": 0.22, "La20": 0.16, "La31": 0.15, "La34": 0.14}}, {"eV": 4.49, "spin": "down", "filling": 0.0, "share_on_the_near_atoms": 0.78, "largest_shares": {"La33": 0.17, "La20": 0.13, "La31": 0.13, "La34": 0.11}}, {"eV": 4.72, "spin": "up", "filling": 0.0, "share_on_the_near_atoms": 0.63, "largest_shares": {"La20": 0.13, "La33": 0.09, "La31": 0.07, "La34": 0.07}}], "included_correction_for_periodic_images_eV": 0.06, "near_atoms_angstrom": {"La33": [-0.24, -1.9, -1.53], "La20": [-0.39, 0.06, 2.5], "La31": [-1.51, 1.82, -0.94], "La34": [2.69, 0.07, 0.06], "O59": [-1.68, 1.67, 1.32], "O74": [1.85, -0.62, 2.17], "O78": [-0.66, 0.34, -2.9], "O52": [2.15, -2.09, -0.7], "O41": [0.61, 3.03, -1.66], "O70": [-2.5, -2.39, -1.15], "O86": [-0.44, -2.7, 2.56], "O138": [-0.14, -3.75, -0.09], "O69": [0.8, 1.98, 3.21], "La23": [1.64, -3.16, 1.52], "O207": [3.16, 1.02, -2.05], "O76": [3.24, 2.39, 0.52], "O197": [-3.84, -0.99], "O68": [-3.53, -1.69, 1.61], "La8": [-2.16, -3.46, 1.21], "O155": [-0.19, -2.69, -3.6], "O73": [-2.05, 4.24, -0.39], "O43": [-0.48, -0.21, 4.82], "O50": [-2.42, 2.88, -3.09], "La11": [-2.26, 3.84, 2.07], "O79": [4.87, -0.28, 0.77], "La9": [3.55, -0.61, -3.58], "La25": [-0.15, 5.24, -1.36], "O188": [2.09, 0.86, -4.98], "La36": [3.66, -3.9, -1.31], "O168": [4.99, -2.01, -2.24], "O48": [2.42, -1.97, -5.28], "O77": [-2.81, -4.81, 3.08], "La1": [-4.19, 5.01, -1.1], "O53": [4.89, 1.04, -4.68], "O209": [5.13, -1.6, -5.21]}}, "change of HSE06's formation energy in a cell of twice the area, eV": 0.01, "higher_forms_without_the_electronic_search": {"r²SCAN": [{"eV_higher": 0.05, "net_spin_moment_mu_B": 1, "new_bonds_angstrom": {"La5–O207": 3.13, "La27–O41": 2.7}, "broken_bonds_angstrom": {"La13–O41": 3.84}}]}}, {"charge": "0", "formation_energy_eV": {"HSE06": 6.54, "HISS": 6.78, "r²SCAN": 6.87}, "in_HSE06": {"net_spin_moment_mu_B": 0, "atoms": [{"atom": "La31", "bonds_angstrom": {"O59": 2.251, "O78": 2.476, "O197": 2.522, "O41": 2.535, "O50": 2.633}, "iao_charge": 0.87, "iao_charge_in_the_clean_stack": 1.12}, {"atom": "La33", "bonds_angstrom": {"O155": 2.259, "O138": 2.318, "O70": 2.423, "O52": 2.494, "O78": 2.725, "La20": 4.432}, "iao_charge": 0.88, "iao_charge_in_the_clean_stack": 1.05}, {"atom": "La20", "bonds_angstrom": {"O69": 2.315, "O43": 2.392, "O74": 2.414, "O59": 2.436, "O86": 2.933}, "iao_charge_in_the_clean_stack": 1.14}, {"atom": "La34", "bonds_angstrom": {"O52": 2.365, "O207": 2.386, "O74": 2.403, "O79": 2.43, "O76": 2.434}, "iao_charge": 0.93, "iao_charge_in_the_clean_stack": 1.06}, {"atom": "La13", "bonds_angstrom": {"O204": 2.283, "O37": 2.385, "O69": 2.444, "O76": 2.473, "O38": 2.537, "O44": 2.706}, "iao_charge": 1.06, "iao_charge_in_the_clean_stack": 1.11}, {"atom": "O41", "bonds_angstrom": {"La25": 2.393, "La6": 2.496, "La31": 2.535, "La27": 2.588}, "bond_angles_degrees": [86.8, 99.6, 100.8, 104.3, 114.1, 149.3], "iao_charge": -0.76, "iao_charge_in_the_clean_stack": -0.76}, {"atom": "La14", "bonds_angstrom": {"O181": 2.278, "O57": 2.359, "O79": 2.385, "O76": 2.408, "O197": 2.452}, "iao_charge": 1.09, "iao_charge_in_the_clean_stack": 1.14}, {"atom": "O47", "bonds_angstrom": {"La2": 2.311, "La21": 2.351, "La4": 2.647, "La26": 2.703}, "bond_angles_degrees": [90.9, 93.5, 93.9, 99.3, 119.1, 144.4], "iao_charge": -0.75, "iao_charge_in_the_clean_stack": -0.78}], "distances_across_the_defect_angstrom": {"La31–La33": 3.77, "La33–La34": 3.86, "La20–La34": 3.88, "La31–La20": 3.88, "La33–La20": 4.43, "La31–La34": 4.48}, "new_bonds_angstrom": {"La26–O47": 2.7, "La27–O41": 2.59}, "broken_bonds_angstrom": {"La13–O41": 3.98, "La14–O47": 4.11}, "largest_move_of_a_host_atom_angstrom": {"within 5 Å": 0.9, "beyond": 0.94}, "hirshfeld_spins": {"La34": -0.13, "La33": 0.07, "La8": 0.03, "La7": 0.02}, "localised_orbitals": [{"eV": 3.47, "spin": "down", "filling": 1.0, "share_on_the_near_atoms": 0.89, "largest_shares": {"La31": 0.2, "La34": 0.2, "La33": 0.15, "La20": 0.14}}, {"eV": 3.51, "spin": "up", "filling": 1.0, "share_on_the_near_atoms": 0.86, "largest_shares": {"La33": 0.22, "La31": 0.2, "La20": 0.17, "La34": 0.07}}, {"eV": 4.86, "spin": "down", "filling": 0.0, "share_on_the_near_atoms": 0.42, "largest_shares": {"La20": 0.1, "La31": 0.06, "O59": 0.05, "La14": 0.05}}], "included_correction_for_periodic_images_eV": 0.0, "near_atoms_angstrom": {"La31": [-1.39, 1.64, -0.99], "La20": [-0.38, 0.04, 2.4], "La33": [-0.17, -1.88, -1.6], "La34": [2.7, 0.13, 0.04], "O59": [-1.69, 1.73, 1.24], "O74": [1.89, -0.72, 2.13], "O78": [-0.68, 0.39, -3.01], "O52": [2.31, -1.73, -1.38], "O41": [0.59, 3.04, -1.71], "O138": [0.15, -3.63, -0.11], "O70": [-2.49, -2.43, -1.18], "O69": [0.8, 1.86, 3.18], "O86": [-0.31, -2.89, 2.62], "La23": [1.71, -3.21, 1.66], "O76": [3.22, 2.47, 0.44], "O197": [-3.83, -1.06], "O207": [3.46, 1.12, -2.0], "O155": [-0.26, -2.65, -3.72], "La13": [1.8, 3.76, 2.01], "La27": [0.13, 2.21, -4.11], "O43": [-0.45, -0.35, 4.76], "O50": [-2.41, 2.99, -3.01], "La6": [3.07, 3.37, -1.79], "La4": [2.95, 0.73, 3.84], "O79": [4.93, -0.17, 0.94], "O204": [-0.19, 4.88, 1.95], "La25": [-0.1, 5.3, -1.3], "O37": [3.5, 2.98, 3.5], "La14": [-5.41, 2.07, 0.46], "O44": [2.92, -5.36, 0.42], "La2": [-5.32, -1.47, 2.91], "O181": [-4.59, 4.05, 1.24], "O38": [2.18, -5.06, 3.26], "O57": [5.47, 3.3, -1.55], "O47": [-5.45, 0.43, 4.22], "La21": [-4.21, 2.21, 5.14], "La26": [5.11, -0.73, 6.63]}}, "change of HSE06's formation energy in a cell of twice the area, eV": 0.03, "higher_forms_without_the_electronic_search": {"HSE06": [{"eV_higher": 0.07, "net_spin_moment_mu_B": 0, "new_bonds_angstrom": {"La23–O52": 2.45, "La24–O70": 2.57, "La26–O47": 2.76, "La27–O41": 2.54, "La27–O50": 2.76, "La31–O73": 2.64}, "broken_bonds_angstrom": {"La8–O70": 3.3, "La8–O73": 3.61, "La9–O52": 3.63, "La13–O41": 3.99, "La14–O47": 4.02}}], "r²SCAN": [{"eV_higher": 0.07, "net_spin_moment_mu_B": 0}]}}], "to_add_to_HSE06's_formation_energies_eV": {"with O from amorphous La₂O₃ that is in equilibrium with the element La": -5.65}, "charges_tried_and_not_held": {"HSE06": {"−1": "the charge or a change of bonds went elsewhere in the stack"}, "r²SCAN": {"−1": "an electron lay in the stack's own empty states, wholly or in part"}}, "agreement_of_the_functionals": {"formation_energies_of_one_sign": "2 of 3"}, "run_times": ["r²SCAN relaxation in our DFT code, 23 runs (209 to 210 atoms): 66 to 1,794 s each on 16 vCPUs (AMD EPYC, AMD EPYC 9755, Intel Xeon).", "search of the defect's forms with the learned potential PET-MAD, 2 runs (209 atoms): 300 to 325 s each on 16 vCPUs (AMD EPYC).", "r²SCAN single point with a search for lower states in our DFT code, 4 runs (209 to 210 atoms): 409 to 3,213 s each on 16 vCPUs (AMD EPYC, Intel Xeon).", "r²SCAN rough single points on the proposed forms in our DFT code, 4 runs (209 atoms): 115 to 745 s each on 16 vCPUs (AMD EPYC, AMD EPYC 9R45, Intel Xeon).", "relaxations with a learned potential, and not DFT, 6 runs (209 atoms): 8 to 20 s each on one shared H100.", "HSE06 relaxation in our DFT code, 2 runs (210 to 420 atoms): 26 to 34 s each on one H200.", "HSE06 single point with a search for lower states in our DFT code (210 atoms): 53 s on one H200.", "HSE06 relaxation in our DFT code, 6 runs (209 atoms): 321 to 4,876 s each on 16 vCPUs (AMD EPYC, Intel Xeon, Intel Xeon 6975P-C).", "HSE06 relaxation in our DFT code, 4 runs (209 atoms): 1,560 to 4,944 s each on 32 vCPUs (Intel Xeon).", "HSE06 single point with a search for lower states in our DFT code, 3 runs (209 atoms): 1,063 to 4,336 s each on 32 vCPUs (AMD EPYC, Intel Xeon).", "HISS single point with a search for lower states in our DFT code, 3 runs (209 atoms): 72 to 186 s each on one H100.", "HISS single point with a search for lower states in our DFT code (210 atoms): 81 s on one H200.", "TASK single point with a search for lower states in our DFT code, 3 runs (209 atoms): 19 to 59 s each on one H100.", "TASK single point with a search for lower states in our DFT code (210 atoms): 364 s on 16 vCPUs (AMD EPYC).", "HSE06 single point with a search for lower states in our DFT code, 4 runs (209 atoms): 55 to 381 s each on one H100.", "r²SCAN relaxation in our DFT code (210 atoms): 15 s on one H100.", "HSE06 relaxation in our DFT code, 3 runs (419 atoms): 71 to 151 s each on one H100."]}